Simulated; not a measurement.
{"title": "A matched pair for the selective deposition of Mo: MoOCl₄, with no inhibitor, on Mo(110) and on bare HfO₂", "precursor": "MoOCl₄ [tetrachlorooxomolybdenum]", "co-reactant": "H₂ [hydrogen]", "series": ["Selective deposition: each precursor, with no inhibitor, on two surfaces. The first is bare Mo(110), and the second is bare amorphous HfO₂", "Selective deposition: MoOCl₄ [tetrachlorooxomolybdenum], with no inhibitor, on two surfaces. The first is bare Mo(110), and the second is each member in turn"], "method": "Plane-wave PAW DFT, on periodic slabs. Learned potentials quenched any glass and proposed the poses and paths, and r²SCAN+rVV10 refined the lowest, so it gives the structures, bond lengths and charges. The other functionals' energies are single points on those structures, with hybrids only where the slab has a gap. A lower pose or path may exist, and only a few sorts of first reaction were searched.", "known_errors": "Such calculations failed our test of whether they predict a measured selectivity. A kinetic rule, which we fixed beforehand, turned their energies into a call of growth on one surface, on the other, or with no selectivity. It was right for 22 of 50 published cases (44%), where always saying “no selectivity” is right for 25. Of the 25 selective cases it got 6 and had 3 backwards, and it called 9 of the other 25 selective. Where all the functionals agreed it was right for 19 of 38. On 24 further cases it got 11, as does that same guess. This tests the slabs, the energies and that rule together, and says nothing of any one energy's accuracy. The simpler comparisons of rates that are given here weren't tested themselves, and neither they nor the methods' agreement should be read as a forecast of whether or where a film grows. Each surface is one small, ideal patch, which is taken to stay as it is. A rate is that of the most reactive site that was found, however scarce, so a face with few such sites can seem as reactive as one with many. Steps, grain boundaries, dirt, later reactions, the precursor's decomposition in the gas and the growth of nuclei are left out, so a ratio of first steps' rates isn't a film's selectivity. This method's transition states missed our check against measurements: r²SCAN+rVV10 put 18 of 19, mostly of small molecules on silicon and metals, lower against the gas than experiments do, and was off by 0.38 eV on average (76% of their mean size, or 3.7 decades in a rate at 250 °C), and rev-vdW-DF2 by 0.30 eV (59%). A second check judged r²SCAN+rVV10's mean errors by pass marks that we fixed beforehand. Its measurements are mostly of small molecules, and its desorptions mostly of weakly bound ones, near 200 K. The 55 free-energy barriers to desorption from metals were 22% off, mostly too high, which passes, but is no better than guessing one value for all (rev-vdW-DF2 was 30% off, mostly too low, and misses). Without Au and Ag r²SCAN+rVV10's error is 32%, which would miss. The 31 on bare oxides and graphite were 18% off, which passes (rev-vdW-DF2 was 29% off, and misses). The 20 prefactors of desorption were 1.5 decades off, mostly too high, which only just passes, but is no better than guessing one value for all. The 16 free-energy barriers to a first reaction on metals were 26% off, mostly too low, which misses (rev-vdW-DF2 was 26% off, mostly too low, and misses). The 14 free-energy barriers to a layer's decomposition on metals were 51% off, mostly too high, which misses, and is no better than guessing one value for all (rev-vdW-DF2 was 50% off, and misses). The worst was four times too high, in a perfect layer that left its fragments no free site, and 3 more layers gave no value. The 10 chances that a precursor reacts at a collision were 4.2 decades off, too high in 8, which misses, and is no better than guessing one value for all (rev-vdW-DF2 was 4.0 decades off, too high in 8, and misses). About half of those references are our estimates from the dose that saturates a face, whereas the calculation is for its best site. The 12 chances that H₂ or CH₄ reacts at a collision with a metal were 1.6 decades off, too high in 12, which passes (rev-vdW-DF2 was 1.0 decades off, too high in 10, and passes). The 43 full layers' densities were 27% off, which misses. On metals the outcome was right for 42 of 43 molecules that react on heating, and 18 of 27 that leave whole, which misses. Another 5 of its slowest cases hadn't ended. No rate was checked for a precursor of Mo, Ru or Hf, on a native oxide, or for any precursor on a layer.", "definitions": "Energies are electronic ones, in eV, with no zero-point term. A binding energy, a top and a reaction energy count from the surface and the molecule apart, and are negative where they lie lower. A reaction's top is its highest saddle, or what stands in for one, and its products may lie higher still. Its barrier is that top above the whole molecule's bound state, as it's given. No barrier was searched between that state and the gas or a path's start, so the desorption barrier is taken as the binding's size. A reaction's values are those of the site where its path was followed, and its product may lie lower at another. A table of the fastest reaction's rates takes each method's own fastest at each temperature. A star marks what is bound to the surface, and ·H a molecule or ligand that has taken up a hydrogen.", "rates": {"about": "Rates are by transition-state theory, from each named method's energies on r²SCAN+rVV10's structures, with a value for each temperature. The spread is the range of the methods' logarithms. rev-vdW-DF2 and optB88-vdW are close kin, so their agreement shows little. Gases are ideal, with their translation, rigid rotation, symmetry number and spin. Calculated vibrations are r²SCAN+rVV10's harmonic ones, of the whole molecule and of the surface's light atoms that it engages. A small imaginary one counts as real, and any under 50 cm⁻¹ is raised to that. Estimated vibrations come from a rule of ours, which turns a gas's rigid motions into soft vibrations and is fitted to calculated ones, so their prefactors are only typical ones. On 919 calculated states, most of them outside that fit, it misses the free energy's thermal part by 12% on average (about 13-fold in a rate at 280 °C), and by far more with bulky ligands, so it's shifted to match a like calculated state where there is one. Every site is taken to cover 0.2 nm², to match the calculated one, to ignore its neighbours and to trap each molecule that strikes it while it's empty. Desorption follows from that by detailed balance. “At once” marks a constant over kT/h, about 10¹³ s⁻¹, where this theory fails and no spread is given. A reaction's rate is how fast an unreacted site is converted for good, if that were its only reaction. A product can fall back until its by-product leaves, or until a further step uses it up, which is assumed to take a second. Only the time that a site spends unreacted is counted, so a rate can exceed that step's. A reaction with no barrier, whose product lies below the bound molecule, is taken straight from the gas, with no wait as that molecule, so its rate is an upper limit. An H atom that splits off an arriving molecule on a metal is assumed not to return. The rate includes the wait for a molecule, so it can't exceed the collisions, and methods that all reach that limit may still differ on the barrier. Tunnelling, other conformers and a weakly bound molecule's free gliding are left out, so the spread isn't the whole error. These are single steps on an ideal face, and not rates of growth.", "celsius": [250, 400, 550], "pressures_Pa": {"precursor": 10, "co-reactant": 100}}, "surfaces": {"Mo(110)": {"is": "bare Mo(110)", "work_function_eV": {"r²SCAN+rVV10": 4.74}}, "bare HfO₂": {"is": "bare amorphous HfO₂", "note": "This is one patch of 1.2 nm² of one glass, whose sites differ from each other and from other patches'.", "slab's_band_edges_from_the_vacuum_eV": {"r²SCAN+rVV10": {"highest_filled": -7.09, "lowest_empty": -2.8}, "HSE06-D3(BJ)": {"highest_filled": -7.79, "lowest_empty": -2.43}}}}, "precursor_on_the_clean_surfaces": {"Mo(110)": {"cell": "1.12 nm², 64 atoms before the gas, 3×3 k-points and 540 eV", "doubts": ["Some of these results are doubtful; see the notes after them."], "whole_molecule": "No adsorbed state in which it stays whole is given.", "fastest_reaction_by_r²SCAN+rVV10_at_400_C": {"equation": "MoOCl₄ → MoOCl₃* + Cl*", "doubts": ["Some of these results are doubtful; see the notes after them."], "sort": "scission of its Mo–Cl bond", "bader_charge_of_the_gas's_atoms_at_its_end_e": -2.13, "reaction_energy_eV": {"r²SCAN+rVV10": -7.1, "rev-vdW-DF2": -6.48, "optB88-vdW": -6.42, "spread": "0.68 eV (10%)"}, "vibrations": "calculated", "notes_on_the_results": {"doubts": ["No barrier was found on the path to its product, so its rate is an upper limit."]}}, "log10_rate_of_the_fastest_reaction_per_site_per_second": {"r²SCAN+rVV10": [4.2, 4.1, 4.1], "rev-vdW-DF2": [4.2, 4.1, 4.1], "optB88-vdW": [4.2, 4.1, 4.1], "spread": [0.0, 0.0, 0.0]}, "other_reactions": [{"equation": "MoOCl₄ → MoCl₄* + O*", "doubts": ["Some of these results are doubtful; see the notes after them."], "r²SCAN+rVV10": {"top_eV": -6.28, "reaction_energy_eV": -8.04}, "notes_on_the_results": {"doubts": ["Its saddle is DFT's version of a proposed path's top, and wasn't joined to the reactants and the product, so a higher one may lie on the way.", "Its reaction energy is that of a lower form of the product, to which no way was calculated."]}}], "notes_on_the_results": {"doubts": ["No bound state of the whole molecule was found.", "The search for poses also met a reacted state (MoOCl₄ → MoOCl* + Cl* + Cl* + Cl*) at about -8.4 eV in r²SCAN+rVV10, below the bound molecule and every product on the surface that is given. No path to it is given, so the molecule may be held more firmly than these values and rates suggest."]}}, "bare HfO₂": {"cell": "1.19 nm², 93 atoms before the gas, 1×1 k-points and 540 eV", "doubts": ["Some of these results are doubtful; see the notes after them."], "whole_molecule": {"held_by": "1 bond between its Mo and the face's O, 1 bond between its Cl and the face's Hf and 1 bond between its O and the face's Hf", "shortest_distances_Å": {"its Mo to the face's O": 1.79, "its Cl to the face's Hf": 2.46, "its O to the face's Hf": 2.3}, "its_most_stretched_bond": "Mo–Cl, by 24%", "bader_charge_of_the_bound_molecule_e": -0.48, "binding_energy_eV": {"r²SCAN+rVV10": -2.93, "rev-vdW-DF2": -2.39, "optB88-vdW": -2.6, "HSE06-D3(BJ)": -3.02, "ωB97M-V": -2.96, "spread": "0.63 eV (22%)"}, "vibrations": "calculated", "desorption": {"log10_prefactor_per_second_at_400_C": 17.4, "log10_rate_constant_per_second": {"r²SCAN+rVV10": [-9.5, -3.5, 0.3], "rev-vdW-DF2": [-4.3, 0.6, 3.6], "optB88-vdW": [-6.3, -1.0, 2.3], "HSE06-D3(BJ)": [-10.4, -4.1, -0.2], "ωB97M-V": [-9.8, -3.7, 0.1], "spread": [6.1, 4.7, 3.8]}}}, "fastest_reaction_by_r²SCAN+rVV10_at_400_C": {"equation": "MoOCl₄ → MoOCl₃* + Cl*", "doubts": ["Some of these results are doubtful; see the notes after them."], "sort": "scission of its Mo–Cl bond", "bader_charge_of_the_gas's_atoms_at_its_end_e": -0.33, "reaction_energy_eV": {"r²SCAN+rVV10": -3.52, "rev-vdW-DF2": -2.98, "optB88-vdW": -3.21, "HSE06-D3(BJ)": -3.69, "ωB97M-V": -3.77, "spread": "0.79 eV (22%)"}, "vibrations": "calculated", "notes_on_the_results": {"doubts": ["No barrier was found on the path to its product, so its rate is an upper limit."]}}, "log10_rate_of_the_fastest_reaction_per_site_per_second": {"r²SCAN+rVV10": [4.2, 4.1, 4.1], "rev-vdW-DF2": [4.2, 4.1, 3.8], "optB88-vdW": [4.2, 4.1, 4.1], "HSE06-D3(BJ)": [4.2, 4.1, 4.1], "ωB97M-V": [4.2, 4.1, 4.1], "spread": [0.0, 0.0, 0.3]}, "notes_on_the_results": {"doubts": ["The bound molecule has a bond far longer than in the gas (Mo–Cl, by 24%), so it's only loosely called whole.", "D3's coefficients for Mo switch near these structures, by a step of about 0.10 eV for each such atom, so HSE06-D3(BJ)'s values are less sure."]}}}, "co_reactant_on_the_clean_surface": {"Mo(110)": {"cell": "1.12 nm², 64 atoms before the gas, 3×3 k-points and 510 eV", "whole_molecule": {"held_by": "2 bonds between its H and the face's Mo", "shortest_distances_Å": {"its H to the face's Mo": 1.88}, "its_most_stretched_bond": "H–H, by 17%", "bader_charge_of_the_bound_molecule_e": -0.17, "binding_energy_eV": {"r²SCAN+rVV10": -0.5, "rev-vdW-DF2": -0.4, "optB88-vdW": -0.35, "spread": "0.15 eV (30%)"}, "vibrations": "calculated", "desorption": {"log10_prefactor_per_second_at_400_C": 14.4, "log10_rate_constant_per_second": {"r²SCAN+rVV10": [10.2, 11.2, 11.7], "rev-vdW-DF2": [11.1, 11.9, 12.3], "optB88-vdW": [11.6, 12.3, 12.6], "spread": [1.4, 1.1, 0.9]}}}, "fastest_reaction_by_r²SCAN+rVV10_at_400_C": {"equation": "H₂ → H* + H*", "doubts": ["Some of these results are doubtful; see the notes after them."], "sort": "scission of its H–H bond", "lengths_at_its_top_Å": {"H–H, parting": 1.06}, "bader_charge_of_the_gas's_atoms_at_its_end_e": -0.98, "barrier_eV": {"r²SCAN+rVV10": 0.05, "rev-vdW-DF2": 0.07, "optB88-vdW": 0.08, "spread": "0.03 eV"}, "top_eV": {"r²SCAN+rVV10": -0.45, "rev-vdW-DF2": -0.34, "optB88-vdW": -0.27, "spread": "0.18 eV (40%)"}, "reaction_energy_eV": {"r²SCAN+rVV10": -1.62, "rev-vdW-DF2": -1.41, "optB88-vdW": -1.33, "spread": "0.29 eV (18%)"}, "vibrations": "calculated", "log10_prefactor_per_second_at_400_C": 13.0, "notes_on_the_results": {"doubts": ["By r²SCAN+rVV10 at 400 °C its H could return within a second, so its rate holds only if that H is carried off."]}}, "log10_rate_of_the_fastest_reaction_per_site_per_second": {"r²SCAN+rVV10": [6.2, 6.2, 6.1], "rev-vdW-DF2": [6.2, 6.1, 6.0], "optB88-vdW": [6.2, 6.0, 5.9], "spread": [0.0, 0.2, 0.2]}}}, "comparison": {"about": "These are calculated steps on ideal slabs, and no forecast of whether or where a film grows, even where the methods agree. A rule that we built on such steps called 22 of 50 published cases of selective deposition rightly (44%), where always saying “no selectivity” gets 25. What follows comes from the same states as the rates above. The precursor's uptake is how often an empty site gains it for at least a second. Where the bound molecule stays that long, every collision is assumed to count, less any that a calculated saddle before that state turns back. Otherwise it's the collisions times the chance of its likeliest reaction that leaves its central atom there. It has a range where a product can fall back or carry that atom off, or where the whole molecule, if it ignored its neighbours, would fill most sites but leaves within a second, as the further step that uses that state up takes a second or no time. Where r²SCAN+rVV10 has a by-product leave within that second, its calculated exit is the further step, and gives no range.", "log10_of_the_precursor's_uptake_on_Mo(110)_over_that_on_bare HfO₂": {"r²SCAN+rVV10": [0.0, 0.0, 0.0], "rev-vdW-DF2": [0.0, 0.0, 0.2], "optB88-vdW": [0.0, 0.0, 0.0], "spread": [0.0, 0.0, 0.2]}, "at_400_C": "By r²SCAN+rVV10, on Mo(110) the precursor is taken up by reacting (MoOCl₄ → MoOCl₃* + Cl*), at about 10^4 s⁻¹. On Mo(110) DFT didn't search for a barrier on the way to that path's start, so the rate may be too high. On bare HfO₂ the precursor binds by 2.9 eV and stays, and is assumed to be taken up at every collision, which is an upper limit, as any barrier on its way in is left out. On bare HfO₂ its bound state already has a bond far longer than in the gas, and so is partly reacted. Its calculated uptake is within tenfold on the two by all 3 methods. It's over 1 s⁻¹ on both by all 3 methods."}, "run_times": {"about": "Measured hours of all the calculations that this pair draws on, most of which other records share. A card is a GPU.", "programs": ["dft", "dft", "PET-MAD-S 1.6.0", "simple-dftd3 1.7"], "r²SCAN+rVV10": {"core_hours": 337.22, "card_hours": 0.03}, "rev-vdW-DF2": {"core_hours": 14.92}, "optB88-vdW": {"core_hours": 16.25}, "HSE06-D3(BJ)": {"core_hours": 14.8}, "ωB97M-V": {"core_hours": 51.93}, "searches, and other runs": {"core_hours": 66.53, "card_hours": 0.04}}}